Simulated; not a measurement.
{"formula": "Ba2MgGe2O7", "space_group": "P-42_1m", "property": "phonon spectrum", "method": {"name": "harmonic phonons by finite displacements in r²SCAN", "program": "The DFT code for the forces and phonopy 4.13 for the interpolation, with our own scripts for the force constants and sums", "known_error": "In our tests of r²SCAN on insulators without moments, the highest optical frequency at Γ, without any longitudinal shift, was typically 1.3% from the measured one (91 crystals) and the entropy at 298 K 1.2% (62), with nine in ten within about 6 and 4%, but one soft polar mode was 30% too low."}, "notes": ["The force constants are from frozen waves at 6 distinct wavevectors, on a superlattice that is at least 11 Å across.", "The LO–TO splitting is from Born charges and ε∞ found by perturbation theory with r²SCAN.", "The optical frequencies at Γ are without the shift of the longitudinal modes.", "The sums over the modes are given whether or not the crystal survives to each temperature, and leave out anharmonicity and thermal expansion.", "An instability between the calculated wavevectors could be missed, as could a weak one to a uniform strain.", "The Debye temperature is that of a Debye spectrum with the same mean frequency, and can lie far from the usual one, which rests on the sound waves.", "The dispersion's lines are in the reciprocal axes of the conventional cell, and run from Γ up to the wave that doubles the primitive cell. A point with * is interpolated, which is least sure for the lowest branches, and can make a real mode imaginary. At ζ = 0 the longitudinal modes have their shift for that direction.", "The remaining notes are on the crystal's structure and ground state.", "The gap in r²SCAN is typically 20 to 30% too narrow, by our tests."], "structure": {"cell": {"a": 8.388, "c": 5.562}, "sites": [["Ba", "4e", 0.1651, 0.6651, 0.4911], ["Mg", "2a", 0, 0, 0], ["Ge", "4e", 0.3589, 0.8589, 0.0421], ["O", "2c", 0, 0.5, 0.8394], ["O", "4e", 0.3612, 0.8612, 0.7315], ["O", "8f", 0.0792, 0.1829, 0.8142]], "relaxed_in": "r²SCAN", "starting_structure": "a calculated one from the Materials Project"}, "values": {"has_imaginary_modes": false, "highest_frequency_cm-1": 853, "optical_frequencies_at_gamma_cm-1": [58, 68, 68, 87, 90, 96, 96, 106, 108, 108, 121, 121, 126, 129, 136, 150, 159, 159, 162, 162, 162, 178, 203, 203, 203, 212, 220, 230, 241, 246, 253, 253, 289, 289, 291, 295, 311, 314, 314, 340, 340, 361, 408, 408, 417, 418, 436, 457, 476, 476, 477, 495, 502, 502, 502, 708, 708, 719, 719, 724, 756, 756, 759, 765, 770, 774, 774, 845, 845], "highest_longitudinal_frequency_at_gamma_cm-1": 853, "frequencies_at_zone_boundary_cm-1": {"X": [49, 49, 52, 52, 77, 77, 82, 82, 88, 88, 103, 103, 115, 115, 129, 129, 141, 141, 151, 151, 154, 154, 170, 170, 198, 198, 214, 214, 219, 219, 223, 223, 244, 244, 255, 255, 274, 274, 318, 318, 328, 328, 357, 357, 403, 403, 409, 409, 439, 439, 462, 462, 478, 478, 500, 500, 503, 503, 711, 711, 721, 721, 754, 754, 762, 762, 773, 773, 776, 776, 848, 848], "M": [58, 58, 69, 69, 70, 70, 74, 74, 92, 92, 101, 101, 120, 120, 126, 126, 132, 132, 155, 155, 155, 155, 173, 173, 184, 184, 223, 223, 223, 223, 232, 232, 239, 239, 249, 249, 263, 263, 314, 314, 332, 332, 359, 359, 406, 406, 410, 410, 434, 434, 474, 474, 477, 477, 483, 483, 511, 511, 714, 714, 717, 717, 754, 754, 762, 762, 776, 776, 776, 776, 845, 845], "Z": [60, 60, 60, 73, 73, 76, 82, 83, 83, 92, 92, 94, 113, 114, 116, 125, 125, 127, 127, 134, 145, 172, 172, 179, 180, 197, 197, 197, 205, 207, 223, 241, 254, 254, 283, 283, 285, 285, 291, 314, 321, 321, 356, 356, 369, 389, 392, 392, 422, 457, 460, 462, 475, 475, 498, 498, 505, 549, 708, 708, 718, 718, 732, 762, 766, 766, 766, 771, 776, 822, 841, 841], "R": [62, 62, 73, 73, 74, 74, 87, 87, 93, 93, 102, 102, 106, 106, 107, 107, 127, 127, 144, 144, 154, 154, 168, 168, 195, 195, 203, 203, 216, 216, 225, 225, 241, 241, 270, 270, 284, 284, 317, 317, 325, 325, 360, 360, 369, 369, 392, 392, 440, 440, 468, 468, 474, 474, 491, 491, 530, 530, 709, 709, 725, 725, 742, 742, 768, 768, 771, 771, 795, 795, 840, 840], "A": [67, 67, 70, 70, 73, 73, 82, 82, 95, 95, 96, 96, 106, 106, 114, 114, 131, 131, 153, 153, 159, 159, 162, 162, 180, 180, 203, 203, 219, 219, 233, 233, 245, 245, 253, 253, 285, 285, 319, 319, 335, 335, 360, 360, 368, 368, 385, 385, 438, 438, 470, 470, 473, 473, 503, 503, 522, 522, 716, 716, 717, 717, 753, 753, 764, 764, 775, 775, 789, 789, 839, 839]}, "dispersion_cm-1": {"(ζ, 0, 0)": {"ζ = 0": [0, 0, 0, 58, 68, 68, 87, 90, 96, 100, 106, 108, 118, 121, 121, 126, 129, 136, 150, 159, 160, 162, 162, 168, 178, 203, 203, 209, 212, 220, 230, 241, 246, 253, 253, 289, 291, 292, 295, 311, 314, 339, 340, 361, 391, 408, 413, 417, 418, 436, 457, 476, 477, 485, 495, 502, 502, 505, 709, 713, 719, 724, 754, 756, 759, 765, 771, 774, 774, 775, 845, 853], "ζ = 1/4*": [27, 29, 48, 60, 64, 73, 83, 85, 94, 94, 109, 109, 112, 114, 125, 132, 134, 141, 148, 154, 155, 160, 166, 167, 192, 198, 204, 212, 216, 226, 228, 232, 250, 253, 253, 255, 283, 283, 311, 312, 321, 338, 349, 359, 396, 404, 411, 415, 427, 440, 460, 466, 478, 484, 497, 498, 504, 505, 709, 712, 719, 723, 754, 755, 760, 764, 772, 774, 775, 776, 846, 851], "ζ = 1/2": [49, 49, 52, 52, 77, 77, 82, 82, 88, 88, 103, 103, 115, 115, 129, 129, 141, 141, 151, 151, 154, 154, 170, 170, 198, 198, 214, 214, 219, 219, 223, 223, 244, 244, 255, 255, 274, 274, 318, 318, 328, 328, 357, 357, 403, 403, 409, 409, 439, 439, 462, 462, 478, 478, 500, 500, 503, 503, 711, 711, 721, 721, 754, 754, 762, 762, 773, 773, 776, 776, 848, 848]}, "(ζ, ζ, 0)": {"ζ = 0": [0, 0, 0, 58, 68, 68, 87, 90, 96, 100, 106, 108, 118, 121, 121, 126, 129, 136, 150, 159, 160, 162, 162, 168, 178, 203, 203, 209, 212, 220, 230, 241, 246, 253, 253, 289, 291, 292, 295, 311, 314, 339, 340, 361, 391, 408, 413, 417, 418, 436, 457, 476, 477, 485, 495, 502, 502, 505, 709, 713, 719, 724, 754, 756, 759, 765, 771, 774, 774, 775, 845, 853], "ζ = 1/4*": [36, 38, 63, 65, 68, 71, 79, 83, 92, 94, 101, 106, 107, 121, 129, 130, 141, 141, 145, 147, 159, 159, 163, 170, 187, 201, 206, 214, 219, 224, 225, 231, 250, 252, 254, 261, 270, 276, 299, 313, 332, 341, 354, 355, 399, 405, 409, 414, 428, 441, 462, 466, 475, 482, 494, 496, 504, 510, 709, 714, 718, 723, 753, 755, 761, 764, 773, 774, 775, 777, 845, 849], "ζ = 1/2": [58, 58, 69, 69, 70, 70, 74, 74, 92, 92, 101, 101, 120, 120, 126, 126, 132, 132, 155, 155, 155, 155, 173, 173, 184, 184, 223, 223, 223, 223, 232, 232, 239, 239, 249, 249, 263, 263, 314, 314, 332, 332, 359, 359, 406, 406, 410, 410, 434, 434, 474, 474, 477, 477, 483, 483, 511, 511, 714, 714, 717, 717, 754, 754, 762, 762, 776, 776, 776, 776, 845, 845]}, "(0, 0, ζ)": {"ζ = 0": [0, 0, 0, 58, 68, 68, 87, 90, 96, 96, 106, 108, 108, 121, 121, 126, 129, 145, 150, 159, 159, 162, 162, 178, 198, 203, 203, 203, 212, 223, 230, 241, 246, 253, 253, 289, 289, 292, 295, 311, 314, 314, 340, 340, 361, 408, 408, 417, 418, 436, 457, 476, 476, 477, 495, 502, 502, 553, 709, 709, 719, 719, 724, 756, 756, 765, 770, 774, 774, 823, 845, 845], "ζ = 1/4*": [39, 39, 59, 70, 70, 74, 85, 86, 91, 91, 105, 105, 110, 117, 117, 117, 118, 126, 145, 145, 163, 169, 169, 178, 186, 197, 200, 200, 209, 216, 224, 241, 253, 253, 270, 286, 286, 288, 293, 313, 318, 318, 346, 346, 364, 401, 401, 402, 420, 445, 459, 471, 475, 475, 500, 500, 501, 551, 708, 708, 718, 718, 728, 761, 761, 768, 768, 768, 776, 822, 843, 843], "ζ = 1/2": [60, 60, 60, 73, 73, 76, 82, 83, 83, 92, 92, 94, 113, 114, 116, 125, 125, 127, 127, 134, 145, 172, 172, 179, 180, 197, 197, 197, 205, 207, 223, 241, 254, 254, 283, 283, 285, 285, 291, 314, 321, 321, 356, 356, 369, 389, 392, 392, 422, 457, 460, 462, 475, 475, 498, 498, 505, 549, 708, 708, 718, 718, 732, 762, 766, 766, 766, 771, 776, 822, 841, 841]}}, "density_of_states": {"bin_width_cm-1": 50, "percent_of_modes": [1, 14, 13, 9, 10, 7, 6, 6, 5, 8, 3, 0, 0, 0, 7, 9, 3, 0]}, "mean_frequency_cm-1": 346, "mean_frequency_by_element_cm-1": {"Ba": 100, "Mg": 352, "Ge": 294, "O": 430}, "debye_temperature_of_the_mean_frequency_K": 664, "widest_gap_cm-1": 155, "branch_groups": [{"branches": 58, "range_cm-1": [0, 553], "kinetic_energy_percent": {"O": 52, "Ba": 21, "Ge": 18, "Mg": 10}}, {"branches": 12, "range_cm-1": [708, 823], "kinetic_energy_percent": {"O": 85, "Ge": 14}}, {"branches": 2, "range_cm-1": [839, 853], "kinetic_energy_percent": {"O": 95}}], "zero_point_energy_meV_per_atom": 64.4, "vibrational_free_energy_meV_per_atom": {"50 K": 64, "100 K": 62, "200 K": 50, "298 K": 30, "600 K": -66, "1000 K": -250}, "vibrational_entropy_J_per_K_mol_atoms": {"50 K": 2.2, "100 K": 7.0, "200 K": 15.7, "298 K": 22.7, "600 K": 37.7, "1000 K": 49.8}, "isochoric_heat_capacity_J_per_K_mol_atoms": {"50 K": 4.4, "100 K": 9.6, "200 K": 15.8, "298 K": 19.2, "600 K": 23.0, "1000 K": 24.2}, "isochoric_specific_heat_at_298_K_J_per_g_K": 0.414, "mean_on_site_force_constant_N_per_m": {"Ba": 101, "Mg": 209, "Ge": 589, "O": 229}, "rms_displacement_along_one_axis_at_298_K_Å": {"Ba": 0.092, "Mg": 0.084, "Ge": 0.076, "O": 0.102}, "rms_displacement_along_one_axis_at_0_K_Å": {"Ba": 0.038, "Mg": 0.051, "Ge": 0.037, "O": 0.061}, "rms_displacement_by_axis_at_298_K_Å": {"Ba": {"c": 0.091, "perpendicular to c": 0.093}, "Mg": {"c": 0.092, "perpendicular to c": 0.08}, "Ge": {"c": 0.074, "perpendicular to c": 0.077}, "O": {"c": 0.094, "perpendicular to c": 0.106}}}, "ground_state": {"method": "r²SCAN", "program": "dft", "energy_above_hull_meV_per_atom": 0, "magnetic_order": "none"}, "notes_on_the_results": {"notes": ["The zone's boundary is listed only where a wave doubles the cell. The softest mode there has 56% of its kinetic energy on Ba, 21% on Ge and 20% on O, and moves the atoms mostly along c."]}, "run_times": {"this_property": ["r²SCAN single point (24 atoms, 32 k-points): 23 s on 4 vCPUs (AMD EPYC).", "r²SCAN single point, 92 runs: from 9 s (24 atoms, 32 k-points) to 35 s (48 atoms, 16 k-points) on 16 vCPUs (AMD EPYC), summing to 31 min.", "r²SCAN DFPT permittivity and Born charges with their ground state (24 atoms, 24 k-points, further k-points of its own for the field's response): 22 s on 16 vCPUs (AMD EPYC).", "phonopy, phonon spectrum and thermal properties from given force constants (24 atoms): 6 s on 4 vCPUs (Intel Xeon).", "phonopy, phonon density of states from given force constants (24 atoms): 2 s on 4 vCPUs (Intel Xeon).", "phonopy, phonon dispersion from given force constants (24 atoms): 2 s on 4 vCPUs (Intel Xeon).", "Together these used 8.3 vCPU-hours."]}}